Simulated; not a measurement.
{"material": "amorphous SiO₂/largely crystalline HfO₂ with an oxide layer of 50% Dy and 50% Mg", "family": "dipole layers between amorphous silica and largely crystalline hafnia", "design": {"dopant": "Mg", "codopant": "Dy", "share": 50}, "added_cations_1e14_per_cm2": {"Dy": 3.63, "Mg": 3.63}, "method": "Learned potentials made this structure. NEP89 quenched the two films, and PET-MAD relaxed them, and then, with every mass set to 25 u, melted the middle of the stack at 5000 K, held it at 3200 K for 4.5 ps, cooled it to 1400 K in 9 ps and then to 100 K, and relaxed it. r²SCAN in our DFT code at 500 eV (PAW, Γ point, dipole correction) then relaxed it for up to 12 steps, towards 0.12 eV/Å. Atoms tagged 0 stayed where the potentials put them, and those tagged 2 moved as one body. The undoped stacks' and crystalline oxides' values were calculated beforehand in our DFT code, with the same PAW files. A threshold shift is the vacuum step of a blank, which is the same stack with a layer of HfO₂, less this stack's. The learned potential is poor for open 4f shells, so it melted Y in place of Dy, and only the DFT relaxation tells the two apart. There Dy is trivalent, with its 4f electrons held in the core, so their levels are left out of the gap.", "check_against_measurements": "This method missed its check: for six elements, differences between mean shifts were 0.32 V off, where 0.25 was allowed and predicting no change gives 0.44. That supports a large change's direction, and not its size. The other quantities are unchecked. Measured with Dy alone, in other stacks: about −0.25 V from a 1 nm cap, of which an unknown share reached the interface (Van Elshocht et al., Journal of Vacuum Science and Technology B 27, 209, 2009).", "limits": "There is no silicon channel, gate metal or fixed charge, and the layer was put at the interface by hand. The potentials have no explicit long-range electrostatics. PET-MAD's energies favour large dipoles more than r²SCAN's do, so it probably exaggerates differences between layers. The slab's free faces can set its gap. The melt's height is fixed by an assumed volume for each oxide, which the added thickness mostly repeats.", "note": "This is one small glass. Its step scatters from glass to glass by 0.6 to 1.2 V, depending on the layer, so only the mean of many is a prediction. A state's shares are as our DFT code divides it among the atoms, and another division would give other shares.", "caution": "Some of these results are doubtful; see the notes after them.", "zero_of_the_shifts": "The blank only adds HfO₂ to HfO₂, which should shift nothing, yet its vacuum step lies 0.26 ± 0.05 V from that of the stack with no layer, for an unknown cause. So the zero of these shifts is unsure by about that much, and those from the blank were mostly more negative than the measured ones.", "threshold_shift_of_all_cells_V": {"mean": -0.388, "standard_error": 0.078, "cells": 128, "mean_from_the_stack_with_no_layer": -0.124}, "r2SCAN": {"vacuum_step_hafnia_less_silica_eV": -1.537, "slab_gap_eV": 4.06, "highest_filled_state_shares": {"O": 0.94, "Si": 0.0, "Hf": 0.03, "Dy": 0.03, "Mg": 0.01}, "lowest_empty_state_shares": {"O": 0.39, "Si": 0.0, "Hf": 0.59, "Dy": 0.0, "Mg": 0.01}, "threshold_shift_V": -0.051, "largest_force_left_eV_per_angstrom": 0.088, "dopants": {"Dy": {"effective_coordination_number": 5.05, "oxygen_bond_angstrom": 2.253, "share_of_its_oxygens_on_Si": 0.42, "share_of_its_oxygens_on_Hf": 0.68}, "Mg": {"effective_coordination_number": 3.86, "oxygen_bond_angstrom": 2.02, "share_of_its_oxygens_on_Si": 0.47, "share_of_its_oxygens_on_Hf": 0.53}}, "Si_O_Si_bridges": 40, "oxygens_on_one_Si": 16, "O_O_bonds": 0}, "structure_from_the_learned_potentials": {"cell_angstrom": [10.5, 10.5, 28.0], "elements": "O Si O O Si O O O O O O O Si Si O O Si Si O O Si O O O O O O Si Si O Si Si O Si Si Si O Si O O O Si Si O O O O O Si Si O O Si Si O O O O O O Si O O O O Si O O O O Si O O O O Hf O O Hf O O O O O O O Hf O O O O O O Hf O O O O Hf O O O Hf Hf O O Hf Hf O O O O O O O O Hf O Hf O Hf Hf O Hf O Hf O Hf O Hf Hf O Hf O O Hf O Hf Hf O O Hf O Hf O O Dy Mg Dy O O O Mg Mg O O Dy Mg O O Dy O", "tags": "111010100010011100000100100111111011000101011111000100100001010010110010122222112211112221212122112212111122211111121222122221212111212122211211111111111111111111", "positions_angstrom": [[4.621, 4.389, 10.138], [1.915, 4.787, 12.932], [0.869, 3.818, 12.078], [10.174, 3.996, 5.002], [3.771, 9.312, 14.642], [6.128, 1.006, 5.48], [5.915, 1.409, 10.122], [4.032, 7.667, 8.103], [0.287, 7.834, 7.318], [8.171, 8.088, 7.667], [1.776, 1.646, 13.788], [9.475, 1.37, 5.393], [5.433, 10.312, 6.374], [3.521, 3.612, 9.185], [9.781, 8.488, 9.659], [0.138, 1.856, 10.374], [9.619, 8.668, 8.068], [2.504, 10.096, 6.636], [2.319, 4.42, 5.38], [2.261, 8.677, 5.833], [0.765, 8.012, 5.773], [6.93, 6.664, 9.762], [1.303, 0.606, 6.263], [10.314, 9.224, 5.162], [9.211, 10.397, 11.283], [5.412, 8.695, 6.056], [7.575, 3.194, 5.304], [4.748, 4.907, 11.687], [8.969, 3.567, 15.577], [3.695, 1.991, 9.182], [7.215, 6.612, 11.353], [9.042, 1.341, 10.519], [10.096, 4.267, 9.66], [4.936, 7.294, 6.799], [4.349, 1.013, 10.342], [0.67, 3.398, 10.487], [6.409, 2.52, 7.606], [6.594, 1.3, 8.667], [6.242, 6.45, 7.246], [2.072, 3.791, 9.85], [8.523, 5.543, 8.226], [9.34, 8.78, 11.201], [10.264, 0.127, 6.047], [8.175, 1.242, 9.158], [3.215, 5.359, 12.094], [9.636, 2.536, 16.715], [4.257, 9.921, 10.019], [7.895, 8.085, 11.571], [9.132, 2.937, 5.71], [0.816, 5.0, 5.634], [6.099, 10.469, 7.857], [2.576, 8.034, 10.358], [6.217, 2.586, 5.981], [9.75, 4.507, 8.1], [5.669, 6.292, 11.952], [9.269, 3.171, 7.314], [0.504, 5.069, 7.232], [4.152, 6.164, 5.922], [0.719, 6.55, 5.07], [2.568, 4.054, 14.231], [3.755, 4.588, 6.153], [5.35, 3.777, 12.676], [2.544, 9.824, 8.228], [3.454, 4.271, 7.717], [10.395, 8.18, 12.251], [7.463, 6.754, 8.239], [3.878, 1.442, 11.818], [10.26, 4.597, 15.302], [3.888, 0.28, 6.233], [4.923, 3.544, 5.654], [3.361, 8.784, 9.19], [9.679, 10.195, 7.51], [8.907, 0.759, 19.271], [2.561, 2.449, 20.978], [10.335, 2.441, 21.173], [3.965, 7.69, 21.468], [2.593, 0.692, 22.929], [7.844, 0.693, 22.93], [5.565, 4.176, 16.67], [1.166, 1.253, 18.879], [10.329, 5.937, 21.177], [7.839, 4.192, 22.944], [8.733, 2.956, 14.104], [9.086, 4.091, 19.369], [3.709, 4.17, 19.445], [1.508, 6.118, 16.878], [9.212, 4.188, 21.469], [2.589, 4.189, 22.939], [0.154, 0.686, 22.988], [8.882, 9.182, 17.143], [2.552, 5.935, 20.981], [10.147, 7.954, 15.28], [7.802, 5.935, 20.983], [1.68, 4.177, 16.213], [7.811, 2.451, 20.983], [10.335, 9.436, 21.169], [2.325, 2.182, 16.61], [6.113, 9.839, 17.885], [1.302, 2.44, 22.561], [7.841, 7.688, 22.934], [9.133, 7.771, 19.359], [5.4, 7.695, 22.998], [2.473, 5.848, 18.717], [5.443, 0.751, 16.32], [9.792, 0.215, 14.384], [9.117, 6.165, 17.26], [3.965, 4.192, 21.468], [6.553, 2.443, 22.565], [5.081, 9.44, 21.176], [5.427, 2.291, 17.771], [1.132, 9.387, 17.047], [7.513, 4.165, 15.973], [6.762, 7.524, 18.697], [1.272, 7.466, 18.988], [4.345, 8.129, 13.73], [0.15, 7.689, 22.993], [3.68, 2.17, 13.684], [5.405, 0.692, 22.991], [9.217, 7.686, 21.465], [5.398, 4.192, 22.997], [7.881, 9.39, 18.829], [3.97, 0.693, 21.464], [2.589, 7.688, 22.936], [6.549, 5.941, 22.568], [5.086, 2.444, 21.175], [8.56, 9.372, 15.172], [5.078, 5.943, 21.182], [0.014, 7.613, 17.314], [2.559, 9.439, 20.98], [8.029, 5.872, 18.804], [5.241, 7.872, 17.52], [7.647, 7.78, 14.337], [1.301, 9.436, 22.561], [3.875, 7.424, 18.88], [7.811, 9.439, 20.981], [2.9, 2.447, 18.624], [0.147, 4.187, 22.995], [9.222, 0.688, 21.463], [6.551, 9.44, 22.562], [3.707, 0.708, 19.305], [3.539, 4.599, 17.004], [1.297, 5.936, 22.565], [7.063, 0.235, 15.486], [10.076, 2.428, 18.665], [5.52, 6.398, 16.164], [5.018, 2.638, 15.295], [2.126, 7.94, 12.445], [9.962, 1.759, 13.158], [1.139, 0.406, 15.484], [4.324, 0.365, 14.472], [1.172, 6.141, 13.318], [8.074, 5.505, 12.184], [6.38, 2.867, 19.418], [5.862, 7.057, 14.272], [6.455, 4.617, 18.479], [2.206, 9.328, 14.275], [9.528, 6.477, 13.925], [7.461, 3.562, 12.686], [4.24, 9.254, 16.239], [1.249, 3.884, 18.352], [2.08, 9.662, 18.886], [8.515, 2.305, 11.67]]}, "structure_after_r2SCAN": {"cell_angstrom": [10.5, 10.5, 28.0], "elements": "O Si O O Si O O O O O O O Si Si O O Si Si O O Si O O O O O O Si Si O Si Si O Si Si Si O Si O O O Si Si O O O O O Si Si O O Si Si O O O O O O Si O O O O Si O O O O Si O O O O Hf O O Hf O O O O O O O Hf O O O O O O Hf O O O O Hf O O O Hf Hf O O Hf Hf O O O O O O O O Hf O Hf O Hf Hf O Hf O Hf O Hf O Hf Hf O Hf O O Hf O Hf Hf O O Hf O Hf O O Dy Mg Dy O O O Mg Mg O O Dy Mg O O Dy O", "tags": "111010100010011100000100100111111011000101011111000100100001010010110010122222112211112221212122112212111122211111121222122221212111212122211211111111111111111111", "positions_angstrom": [[4.589, 4.417, 10.086], [1.792, 4.689, 12.781], [0.83, 3.678, 11.935], [10.174, 3.996, 5.002], [3.208, 9.082, 14.67], [6.128, 1.006, 5.48], [5.917, 1.395, 10.14], [4.032, 7.667, 8.103], [0.287, 7.834, 7.318], [8.171, 8.088, 7.667], [1.245, 1.429, 13.616], [9.475, 1.37, 5.393], [5.433, 10.312, 6.374], [3.529, 3.586, 9.153], [9.752, 8.515, 9.657], [0.187, 1.767, 10.077], [9.619, 8.668, 8.068], [2.504, 10.096, 6.636], [2.319, 4.42, 5.38], [2.261, 8.677, 5.833], [0.765, 8.012, 5.773], [6.856, 6.701, 9.719], [1.303, 0.606, 6.263], [10.314, 9.224, 5.162], [9.239, 10.449, 11.259], [5.412, 8.695, 6.056], [7.575, 3.194, 5.304], [4.678, 4.976, 11.611], [8.625, 3.264, 15.346], [3.741, 1.973, 9.138], [7.073, 6.734, 11.31], [9.107, 1.322, 10.336], [10.097, 4.258, 9.642], [4.936, 7.294, 6.799], [4.334, 0.995, 10.328], [0.665, 3.299, 10.354], [6.409, 2.52, 7.606], [6.594, 1.3, 8.667], [6.242, 6.45, 7.246], [2.072, 3.737, 9.777], [8.523, 5.543, 8.226], [9.23, 8.808, 11.166], [10.264, 0.127, 6.047], [8.171, 1.155, 9.05], [3.115, 5.336, 12.046], [9.373, 2.184, 16.399], [4.247, 9.901, 10.026], [7.72, 8.239, 11.466], [9.132, 2.937, 5.71], [0.816, 5.0, 5.634], [6.099, 10.469, 7.857], [2.514, 8.017, 10.32], [6.217, 2.586, 5.981], [9.75, 4.507, 8.1], [5.49, 6.45, 11.841], [9.269, 3.171, 7.314], [0.504, 5.069, 7.232], [4.152, 6.164, 5.922], [0.719, 6.55, 5.07], [2.342, 3.849, 14.054], [3.755, 4.588, 6.153], [5.43, 3.97, 12.584], [2.544, 9.824, 8.228], [3.454, 4.271, 7.717], [10.186, 8.07, 12.208], [7.463, 6.754, 8.239], [3.736, 1.443, 11.773], [9.89, 4.33, 15.09], [3.888, 0.28, 6.233], [4.923, 3.544, 5.654], [3.344, 8.77, 9.186], [9.679, 10.195, 7.51], [8.501, 0.534, 18.954], [2.13, 2.212, 20.638], [9.904, 2.204, 20.833], [3.534, 7.454, 21.128], [2.162, 0.456, 22.589], [7.413, 0.456, 22.589], [5.186, 3.969, 16.369], [0.81, 1.01, 18.472], [9.898, 5.701, 20.837], [7.408, 3.955, 22.604], [8.377, 2.715, 13.868], [8.686, 3.859, 19.012], [3.312, 3.92, 19.119], [1.054, 5.91, 16.607], [8.78, 3.951, 21.128], [2.158, 3.953, 22.599], [-0.277, 0.449, 22.648], [8.439, 9.005, 16.856], [2.121, 5.698, 20.641], [9.773, 7.818, 15.079], [7.371, 5.699, 20.643], [1.304, 3.988, 15.949], [7.38, 2.215, 20.643], [9.904, 9.199, 20.829], [2.041, 1.997, 16.268], [5.698, 9.575, 17.592], [0.871, 2.204, 22.22], [7.41, 7.452, 22.594], [8.752, 7.527, 19.009], [4.969, 7.459, 22.658], [2.07, 5.587, 18.406], [5.045, 0.552, 16.121], [9.336, 0.01, 14.195], [8.643, 6.012, 16.869], [3.534, 3.955, 21.128], [6.122, 2.207, 22.225], [4.65, 9.203, 20.836], [5.047, 2.103, 17.509], [0.64, 9.203, 16.903], [7.199, 3.798, 15.88], [6.365, 7.298, 18.454], [0.917, 7.234, 18.715], [3.877, 7.934, 13.775], [-0.281, 7.452, 22.653], [3.163, 1.889, 13.638], [4.974, 0.455, 22.651], [8.786, 7.45, 21.125], [4.966, 3.955, 22.657], [7.46, 9.154, 18.524], [3.539, 0.457, 21.124], [2.158, 7.452, 22.596], [6.118, 5.704, 22.228], [4.655, 2.208, 20.835], [8.131, 9.131, 14.889], [4.647, 5.707, 20.842], [-0.422, 7.439, 17.116], [2.128, 9.202, 20.64], [7.629, 5.616, 18.442], [4.881, 7.602, 17.252], [7.295, 7.512, 14.068], [0.87, 9.199, 22.22], [3.494, 7.218, 18.618], [7.38, 9.202, 20.641], [2.518, 2.188, 18.318], [-0.284, 3.951, 22.654], [8.79, 0.451, 21.123], [6.12, 9.204, 22.222], [3.378, 0.485, 18.984], [3.161, 4.511, 16.718], [0.866, 5.699, 22.224], [6.579, -0.054, 15.208], [9.709, 2.143, 18.392], [5.208, 6.168, 15.886], [4.64, 2.423, 15.05], [1.867, 7.805, 12.351], [9.665, 1.499, 12.978], [0.57, 0.275, 15.427], [3.806, 0.106, 14.451], [0.961, 5.97, 13.223], [7.939, 5.561, 12.022], [5.98, 2.688, 19.122], [5.491, 6.857, 13.992], [5.995, 4.45, 18.205], [1.69, 9.158, 14.199], [9.276, 6.247, 13.823], [7.37, 3.542, 12.365], [3.569, 9.017, 16.29], [0.882, 3.663, 18.042], [2.029, 9.224, 18.439], [8.598, 2.386, 11.395]]}, "notes_on_the_results": {"known_limit": "Where our DFT code holds a lanthanide's 4f shell in the core, it uses pslibrary's PAW files with an added f projector. That projector was set by agreement with VASP, so a repeat in VASP isn't wholly independent. "}, "run_times": ["melt and quench of 2 cells with the learned potential PET-MAD, 64 runs (162 atoms): 2,444 to 7,464 s each on 4 vCPUs (AMD EPYC, Intel Xeon).", "r²SCAN relaxation in our DFT code, 128 runs (162 atoms): 111 to 1,557 s each on 16 vCPUs (AMD EPYC, Intel Xeon).", "HSE06 single point in our DFT code, 4 runs (162 atoms): 434 to 1,188 s each on 16 vCPUs (AMD EPYC, Intel Xeon)."]}